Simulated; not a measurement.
{"formula": "AuF2", "space_group": "Immm", "property": "lattice thermal conductivity", "of": {"temperature_K": 600}, "method": {"name": "the phonons' Boltzmann equation with three-phonon, four-phonon and isotope scattering but none by spins, and wave-like tunnelling between branches, on forces from r²SCAN+rVV10", "program": "The DFT code, phono3py 4.13 and FourPhonon 1.3, with our own scripts for the force constants", "known_error": "In our tests near 300 K, some in PBEsol, crystals that were too anharmonic for this method or had imaginary modes came out at 0.3 to 4 times the measured value."}, "notes": ["Wavevectors q are in the reciprocal axes of the conventional cell.", "The values leave out spin–orbit coupling.", "The remaining notes are on the crystal's structure and ground state.", "Without a U, the gap in r²SCAN+rVV10 of a compound with moments on an open d shell can be several times too narrow.", "With spin–orbit coupling a gap in r²SCAN+rVV10 is usually too narrow, so it needn't be nearer the real one than the gap without.", "r²SCAN+rVV10 can choose the wrong magnetic order, or give one to a crystal that really has none."], "caution": "Some of these results are doubtful; see the notes after them.", "structure": {"cell": {"a": 3.409, "b": 4.832, "c": 5.628}, "sites": [["Au", "2a", 0, 0, 0], ["F", "4j", 0.5, 0, 0.2225]], "relaxed_in": "r²SCAN+rVV10", "starting_structure": "a calculated one from the Open Quantum Materials Database"}, "values": {"conductivity_W_per_m_K": null}, "ground_state": {"method": "r²SCAN+rVV10", "program": "dft", "energy_above_hull_meV_per_atom": 119, "magnetic_order": "antiferromagnetic"}, "notes_on_the_results": {"notes": ["The conductivity isn't settled, since in displacements as large as thermal motion's at 600 K the cubic forces are 34.6% of the harmonic ones, and we trust force constants of the lattice at rest only up to 30%. The fitted force constants give no imaginary phonon.", "Its phonons' widths are on average 10.6% of their frequencies, where we trust this perturbation theory only up to 8%. The solution itself came to 3.42 W/(m K), as a mean over directions. That and the figures below may be far off, and count as no values. In our tests, crystals that were too anharmonic mostly came out at 0.4 to 0.9 times their measured conductivities, but CuI at 4 times. The force constants were fitted to the forces in 108 randomly displaced supercells, with Born charges found by perturbation theory with PBEsol+U, on the crystal as relaxed in that, with a U of 2.5 eV on Au.", "By direction, the solution came to 8.64 W/(m K) along a, 0.68 along b and 0.95 along c. Across weak bonds the value is the least sure: in three layered crystals, other random supercells moved it by 11 to 24%, and the ratio of the best direction to the worst by up to 37%.", "The forces are those of the antiferromagnetic state that was calculated, at 0 K. Its spins then have less symmetry than the crystal, so the fit averages the force constants over their domains, and misses the harmonic forces by 3.0%. Heat that the spins carry is left out, and so is their scattering of phonons. That scattering would lower the lattice's part, above all where the spins are disordered. In our test at 300 K, MnF₂, MnO and MnTe, and NiO and Fe₂O₃ with a U, came out at 0.7 to 1.4 times their measured conductivities, but Cr₂O₃ at 3.4 times.", "The heat capacity is 2.61 MJ/(m³ K). In displacements as large as classical thermal motion's, the cubic forces are 35% of the harmonic ones. The strongest bonds set that figure, which says little of a loosely held atom. Over all the modes, most of which carry little heat, the phonons' widths are on average 10.6% of their frequencies. Four-phonon collisions make 27% of the scattering of those that carry the heat.", "Half of the heat is carried by phonons below 56 cm⁻¹, and nine tenths below 140, in a spectrum that reaches 444. Half is carried by free paths of over 7.7 nm, in modes that hold 3.6% of the heat capacity. Half is carried by phonons that are faster than 3.4 km/s, and half by those that live longer than 2.7 ps. These medians follow whichever modes still carry the heat, so more scattering can raise them. Those figures are of the mean over directions. In the worst one, half of the heat is carried by modes that hold 1.3% of the heat capacity, and the carriers' velocities have a median component that way of 0.94 km/s, and their lifetimes a median of 3.7 ps. In the best, those are 2.4%, 3.6 km/s and 2.6 ps.", "By frequency, 41% of the heat is carried below 50 cm⁻¹, and from there, in steps of 25 cm⁻¹, the shares are 25, 12, 9, 3, 4, 1 and 1%, with 5% above 225. By branch, counted from the lowest at each wavevector, the first 6 carry 17, 26, 47, 3, 1 and 1%, and the other 3 together 3%.", "These are the 8 modes with the largest shares of the heat on this mesh of 5,434 wavevectors, each with its number of equivalent wavevectors, its frequency, speed and lifetime, and their joint share: branch 3 at q = (1/19, 1/13, 1/11), ×8, 29 cm⁻¹, 4.9 km/s, 13 ps, 2.1%; branch 3 at q = (1/19, 1/13, 0), ×4, 28 cm⁻¹, 5.1 km/s, 18 ps, 1.7%; branch 3 at q = (1/19, 0, 0), ×2, 28 cm⁻¹, 5.3 km/s, 24 ps, 1.4%; branch 3 at q = (1/19, 0, 1/11), ×4, 28 cm⁻¹, 5.1 km/s, 13 ps, 1.2%; branch 3 at q = (2/19, 1/13, 1/11), ×8, 55 cm⁻¹, 5.0 km/s, 7.4 ps, 1.0%; branch 3 at q = (2/19, 2/13, 1/11), ×8, 56 cm⁻¹, 4.8 km/s, 6.4 ps, 0.8%; branch 3 at q = (1/19, 2/13, 0), ×4, 31 cm⁻¹, 4.3 km/s, 14 ps, 0.7%; branch 3 at q = (1/19, 2/13, 1/11), ×8, 32 cm⁻¹, 3.7 km/s, 9.0 ps, 0.7%. The modes nearest Γ also stand for the longer waves that the mesh misses, so their shares, and those of the lowest frequencies, depend on the mesh. The four-phonon rates are sampled at random, so the lifetime and share of a mode that is scattered mostly that way can be far off.", "It would be 49% higher without four-phonon scattering, the same with one isotope of each element, and 9% lower by relaxation times, which treat every collision as resisting the flow. Tunnelling between modes gives 7% of it, or 0.23 W/(m K), which is left out of the shares of the heat above. Our own correction for the longest sound waves, which phono3py's mesh samples poorly, gives 3% of the conductivity. In grains of 100 nm, whose walls scatter every phonon, it is 3.03 W/(m K), or 89% as much. That includes 0.23 W/(m K) of tunnelling, which was calculated again with the walls' scattering added to the modes' widths. Of the heat in those grains, tunnelling aside, half is carried below 58 cm⁻¹ and nine tenths below 152, and the lowest three branches carry 90%. With tunnelling, the conductivity within such a grain is 7.63 W/(m K) along a, 0.60 along b and 0.86 along c. Tunnelling isn't calculated again for the mean values without four-phonon scattering and with one isotope of each element, but is held at 0.23 W/(m K).", "By the fitted force constants, the lowest optical mode at Γ is 149 cm⁻¹, moving the atoms mostly along b, with 100% of its kinetic energy on F; and the lowest mode of the waves that double the cell, at q = (0, 1/2, 1/2), is 23 cm⁻¹, with 86% of its kinetic energy on Au and 14% on F. Under 40 cm⁻¹ the fit can be off by tens of cm⁻¹, and can hide a weak instability. A mode can be low because its atoms are heavy, so these shares needn't show which atom is held most loosely.", "At 600 K its phonons are strongly damped. Heat then also shifts their frequencies, which is left out, and can change the value by a third or more.", "A separate calculation of its harmonic spectrum, by frozen waves, found no imaginary mode at its own wavevectors.", "The remaining notes are on the crystal's structure and ground state.", "The crystal's relaxation began in space group C2/m with 3 atoms in the primitive cell, and ended within 0.03 Å of the higher symmetry of space group Immm.", "Another structure of this formula, one built by analogy with a form of AgF₂, in space group Cmce, lies 48 meV per atom below the crystal.", "In its magnetic order, a distortion strains the crystal by up to 0.3%, which is averaged out in the structure that is given."]}, "run_times": {"this_property": ["Drawing of randomly displaced supercells: 1 s on 4 vCPUs (AMD EPYC).", "r²SCAN+rVV10 single point, 102 runs (spin-polarised): from 5 s (24 atoms, 12 k-points) to 40 s (30 atoms, 48 k-points) on 16 vCPUs, summing to 19 min.", "r²SCAN+rVV10 single point, 10 runs (18 atoms, spin-polarised): from 16 s to 22 s (both of those: 18 k-points) on 4 vCPUs (AMD EPYC), summing to 3.0 min.", "PBEsol+U single point, 4 runs (6 atoms, spin-polarised): from 7 s (60 k-points, light settings) to 11 s (120 k-points) on 4 vCPUs (AMD EPYC), summing to 34 s.", "PBEsol+U search for the lowest filling of the orbitals, 2 runs (6 atoms, 36 k-points, spin-polarised, light settings): 5 to 6 s each on 4 vCPUs (AMD EPYC).", "PBEsol+U relaxation (6 atoms, 120 k-points, spin-polarised, 9 steps): 28 s on 4 vCPUs (AMD EPYC).", "PBEsol+U relaxation (6 atoms, 486 k-points, spin-polarised, 2 steps): 12 s on 16 vCPUs (AMD EPYC).", "PBEsol+U single point with band energies, 2 runs (6 atoms, 486 k-points, spin-polarised): 10 s (bands at 293 k-points) and 12 s (bands at 29 k-points) on 16 vCPUs (AMD EPYC).", "PBEsol+U DFPT permittivity and Born charges with their ground state (6 atoms, 270 k-points, further k-points of its own for the field's response, spin-polarised): 28 s on 16 vCPUs (AMD EPYC).", "phono3py and FourPhonon, phonon Boltzmann transport with three-phonon scattering and randomly sampled four-phonon processes, after a fit of force constants to given forces (3 atoms, 5,434 three-phonon q-points): 5.6 min on 16 vCPUs (AMD EPYC).", "Together these used 7.1 vCPU-hours."]}}